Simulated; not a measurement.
{"formula": "LaNi2", "space_group": "Fd-3m", "property": "orbital make-up of the electronic states", "method": {"name": "r²SCAN, with Löwdin's projections of the states", "program": "our DFT code", "known_error": "In our tests on 61 crystals, our DFT code and VASP agreed within 0.05 eV on a centre and 1 point on a share nine times in ten, but another choice of orbitals often changes a share by 10 to 60% of itself, and typically moves a centre by 0.1 eV, or by 0.3 for an early metal's d and 0.7 for a metal's p."}, "notes": ["Our DFT code projects the states on free atoms' orbitals, made orthogonal by Löwdin's method, and our own script averages over energy, so counts and shares are approximate.", "A shell's centre is the mean energy of the middle 80% of its filled states, over all its element's atoms, and its marks are the means around their 10% and 90% points. Its count includes its share of the bonds, so a formally empty shell has one too.", "Energies are from the Fermi level, and states are counted down to −12 eV, or −17 for La 5d. A shell may have gaps between its marks, so its centre is a mean and needn't be a level. Weight in a distant band can pull a mark far out, and the centre too.", "Densities of states are of both spins, and are converged to about 5%, except beside narrow peaks and in dips. Those at the Fermi level are averaged over about 0.1 eV, so beside a steep edge they take in its tail.", "The rest of the states lies in shells that aren't named, such as most elements' outer s, or in no orbital, as between the atoms. Most metals' empty p shells aren't projected on, so their neighbours' counts and shares take in part of that weight.", "The d shell of La is wide enough to take in part of the neighbours' states, so its weight in the filled states and at the Fermi level can be too high.", "The f shell of La is empty in the free atom, so its count is mixed in from other states, and its weight in the filled states and at the Fermi level depends much on the projection."], "values": {"filled_shells": {"La 5d": {"electrons_per_atom": 2.6, "centre_eV": -2.81, "lower_mark_eV": -5.1, "upper_mark_eV": -0.7}, "La 4f": {"electrons_per_atom": 0.3, "centre_eV": -1.95, "lower_mark_eV": -3.4, "upper_mark_eV": -0.6}, "Ni 3d": {"electrons_per_atom": 8.8, "centre_eV": -1.94, "lower_mark_eV": -3.0, "upper_mark_eV": -0.9}}, "states_at_the_fermi_level_per_eV_per_atom": 0.5, "mean_states_per_eV_per_atom_in_ranges_from_the_fermi_level": {"−1.5 to 0 eV": 1.58, "−0.3 to 0 eV": 0.67, "0 to 0.3 eV": 0.5, "0 to 1.5 eV": 0.84}, "shares_at_the_fermi_level_percent": {"Ni 3d": 46, "La 5d": 26, "La 4f": 4, "the rest": 25}, "states_at_the_fermi_level_per_eV_per_atom_of_its_element": {"La 5d": 0.39, "La 4f": 0.057, "Ni 3d": 0.34}}, "structure": {"origin_choice": 2, "cell": {"a": 7.311}, "sites": [["La", "8a", 0.125, 0.125, 0.125], ["Ni", "16d", 0.5, 0.5, 0.5]], "relaxed_in": "r²SCAN", "starting_structure": "a calculated one from the Materials Project"}, "ground_state": {"method": "r²SCAN", "program": "our DFT code", "energy_above_hull_meV_per_atom": 25, "magnetic_order": "none"}, "notes_on_the_results": {"notes": ["Within 1.5 eV of the Fermi level the density of states, per eV and atom and averaged over about 0.1 eV, is highest (4.59) at −1.35 eV. It stays above half of that from −1.53 to −1.18 eV. Within 1.5 eV of the Fermi level it is lowest (0.35) at +1.35 eV."]}, "run_times": {"this_property": ["Our DFT code, r²SCAN single point with density of states (6 atoms, 9×9×9 k-mesh, 16×16×16 k-mesh for the density of states): 13 s on 4 vCPUs (AMD EPYC)."]}}